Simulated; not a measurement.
{"formula": "LiPbAcTe3", "space_group": "P2_1/m", "property": "relaxed structure and formation energy", "method": {"name": "r²SCAN+rVV10", "program": "dft", "known_error": "On compounds with a large volume per atom in our tests, it missed measured formation enthalpies by 0.06 eV per atom and volumes by 1.7% on average."}, "notes": ["A learned potential took the relaxation's first steps, and DFT finished it. No distortion of lower symmetry was looked for, except any that an order of spins or orbitals brings, so the crystal may be unstable against one.", "The values with spin–orbit coupling rest on a further run, with no atom moved. All the others leave it out. In our tests on four compounds of Pb, formation energies lay 0.12 eV per atom below measured enthalpies on average without the coupling, and 0.03 below with it.", "The hull is built from a list of measured and predicted phases of these elements, in the same method. Most of those were relaxed by a learned potential and then loosely by DFT, which in a few left the potential's cell as it was.", "Without spin–orbit coupling, which lowers free atoms of Tl, Pb, Bi and Po, the cohesive energy is too high.", "A label such as Te1 counts that element's sites, in the structure's order.", "The formation energy is relative to bcc Li, fcc Pb, fcc Ac and trigonal Te.", "Our list of phases has no other structure of this formula, so none was compared.", "Actinium has no stable isotope, so this crystal is radioactive.", "Without spin–orbit coupling, the gap in r²SCAN+rVV10 of a compound of Pb, Bi or Po can be far wider than the real one, as it is in PbTe and Bi₂Te₃.", "With spin–orbit coupling a gap in r²SCAN+rVV10 is usually too narrow, so it needn't be nearer the real one than the gap without."], "structure": {"cell": {"a": 9.407, "b": 4.503, "c": 9.872, "beta": 103.17}, "sites": [["Li", "2e", 0.0905, 0.25, 0.092], ["Pb", "2e", 0.6631, 0.25, 0.6559], ["Ac", "2e", 0.1803, 0.25, 0.7341], ["Te", "2e", 0.0952, 0.25, 0.3753], ["Te", "2e", 0.5769, 0.25, 0.3273], ["Te", "2e", 0.7875, 0.25, 0.0028]], "relaxed_in": "r²SCAN+rVV10", "before_relaxation": {"source": "a calculated one from the Alexandria database", "space_group": "P2_1/m", "cell": {"a": 9.53, "b": 4.516, "c": 9.936, "beta": 102.07}, "sites": [["Li", "2e", 0.0894, 0.25, 0.0909], ["Pb", "2e", 0.6613, 0.25, 0.6598], ["Ac", "2e", 0.1746, 0.25, 0.7311], ["Te", "2e", 0.0964, 0.25, 0.3753], ["Te", "2e", 0.5844, 0.25, 0.3331], ["Te", "2e", 0.791, 0.25, 0.0077]]}}, "values": {"formation_energy_eV_per_atom": -1.211, "energy_above_hull_meV_per_atom": 48, "cohesive_energy_eV_per_atom": 3.89, "band_gap_eV": 1.7, "gap_is_direct": false, "least_direct_gap_eV": 1.85, "density_g_per_cm3": 6.72, "volume_Å3_per_atom": 33.94, "magnetic_order": "none", "formation_energy_with_spin_orbit_eV_per_atom": -1.171, "band_gap_with_spin_orbit_eV": 1.42, "least_direct_gap_with_spin_orbit_eV": 1.42, "dimensions_of_bonding": 3, "is_polar": false, "nearest_neighbours_Å": {"Li–Te": 2.78, "Pb–Te": 3.16, "Ac–Te": 3.36}, "neighbours": {"Li": "4 Te (3 at 2.78 and 1 at 2.79 Å) [LiTe₄ tetrahedron, angles 96 to 115°]", "Pb": "6 Te at 3.16 to 3.36 Å [PbTe₆ octahedron, angles 86 to 92°]", "Ac": "7 Te at 3.36 to 3.45 Å", "Te1": "1 Li at 2.79 Å, 2 Pb at 3.26 Å and 3 Ac (2 at 3.42 and 1 at 3.45 Å)", "Te2": "3 Pb (1 at 3.16 and 2 at 3.22 Å) and 2 Ac at 3.36 Å", "Te3": "3 Li at 2.78 Å, 1 Pb at 3.36 Å and 2 Ac at 3.40 Å"}, "shortest_distances_of_other_pairs_Å": {"Li–Li": 3.14, "Li–Pb": 3.74, "Li–Ac": 3.82}, "lowest_mixture_of_other_formulas": [{"formula": "Ac2Te3", "space_group": "Pnma", "share_of_atoms": 0.417, "formation_energy_eV_per_atom": -1.921, "structure_is_by_analogy": true}, {"formula": "PbTe", "space_group": "Fm-3m", "share_of_atoms": 0.333, "formation_energy_eV_per_atom": -0.489, "structure_is_from": "the Materials Project"}, {"formula": "Li2Te", "space_group": "Fm-3m", "share_of_atoms": 0.25, "formation_energy_eV_per_atom": -1.178, "structure_is_from": "the Materials Project"}], "energy_above_that_mixture_meV_per_atom": 48}, "notes_on_the_results": {"notes": ["Through its 4 Te, Li shares edges with 2 Li, 2 Pb and 3 Ac, and corners with 2 Li (Li–Te–Li 108°), 1 Pb and 3 Ac. Through its 6 Te, Pb shares edges with 2 Li, 4 Pb and 4 Ac, and corners with 1 Li and 6 Ac. Through its 7 Te, Ac shares faces with 2 Ac, edges with 3 Li, 4 Pb and 2 Ac, and corners with 3 Li and 6 Pb.", "No moments survive from a start with parallel spins.", "The band gap is indirect, from a point near k = (0.5, 0, −0.33) to a point near k = (0.08, 0, 0.33). At their nearest, the two edges' k-points lie 0.29 Å⁻¹ apart. The least direct gap lies at a point near k = (0.52, 0, −0.36). Here k is in the reciprocal axes of the conventional cell."]}, "run_times": {"relaxation_and_ground_state": ["The learned potential PET-MAD, first guess at the structure, which DFT may not use (12 atoms): 7 s on 4 vCPUs (AMD EPYC).", "r²SCAN+rVV10 single point, 2 runs (12 atoms): 64 s (16 k-points) and 2.7 min (30 k-points, spin-polarised) on 4 vCPUs (Intel Xeon).", "r²SCAN+rVV10 single point (12 atoms, 100 k-points): 28 s on 16 vCPUs (Intel Xeon).", "r²SCAN+rVV10 relaxation (12 atoms, 30 k-points, 8 steps): 2.4 min on 16 vCPUs (Intel Xeon).", "r²SCAN+rVV10 single point with band energies, 2 runs (12 atoms, 30 k-points): 13 s (bands at 69 k-points) and 33 s (bands at 26 k-points) on 16 vCPUs.", "r²SCAN+rVV10 single point with band energies (12 atoms, 30 k-points, bands at 10 k-points): 76 s on 4 vCPUs (Intel Xeon).", "r²SCAN+rVV10+SOC single point with band energies, 2 runs (12 atoms, 16 k-points): 53 s (bands at 15 k-points) and 18 min (with a search for the band edges over many further k-points) on 16 vCPUs.", "Together these used 6.3 vCPU-hours."]}}